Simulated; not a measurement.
{"step": "Zn(C2H5)2* + RhCl(PF3)2* → Zn(C2H5)2Cl* + Rh(PF3)2*", "face": "Rh(111)", "about": "Part of a network of reactions for the thermal atomic layer deposition of Rh on itself. The slab was cut from the crystal at rev-vdW-DF2's lattice (a = 3.811 Å), and is 6.6 Å thick, with its lowest 50% of atoms held. In rev-vdW-DF2's tests of this slab with Cl, CO and an adatom, a finer k-mesh than the energies' moved an energy of adsorption by up to 0.01 eV (0.6%), a wider cell (where the site was the same) by 0.04 eV (2.1%), and more held layers by 0.06 eV (3.0%), where the percentages are of those energies' mean size. The clean slab has no moment in rev-vdW-DF2, but r²SCAN+rVV10 has a magnetic state that is 3 meV an atom lower, which isn't used.", "method": "Plane-wave PAW DFT in our DFT code. rev-vdW-DF2 made the structures and vibrations, from starts that learned potentials proposed, and r²SCAN+rVV10, optB88-vdW and RPBE are single points on those structures. optB88-vdW is close kin to rev-vdW-DF2, so their agreement shows little, and RPBE has no dispersion, so it binds large fragments too weakly. A star marks what is adsorbed. Each fragment is alone in its cell on a clean face, where a film that grows is crowded and rough. Energies are electronic, with no zero-point energy unless they say so. The slab is Rh64, with its lowest 32 atoms held, in a cell of 1.01 nm² by 30 Å, with a dipole correction. Its k-mesh is 2×2 shifted for structures and 3×3 shifted for energies, which are extrapolated from a Gaussian smearing of 0.2 eV. Each energy had a search for lower electronic states. rev-vdW-DF2's also tested for a magnet, and the other methods have spin only where it found one. Reactants and products are each at their lowest found, and apart, from runs that aren't among those timed here. For a metal complex that any cycle doses, a whole silane, H2, O2, O3 and N2O, that is only among the forms in which it lands from the gas.", "search": "The learned potential PET-MAD began 36 scans and 80 guesses with the bonds half made, and refined the lowest.", "known_errors": ["Against 9 binding energies of H, O and small molecules on Ru, Rh and Ir, derived from measurements, the mean absolute error was 0.33 eV (29% of the mean size) in rev-vdW-DF2, 0.49 (43%) in r²SCAN+rVV10, 0.33 (29%) in optB88-vdW and 0.29 (25%) in RPBE. In rev-vdW-DF2, all of them were too strong. RPBE's error is mostly that of NH₃ and two alkanes, which it binds too weakly or not at all. In rev-vdW-DF2, 7 differences between them of over 0.2 eV (0.61 on average) were 25% off, and 100% had the right sign. So rev-vdW-DF2 missed our pass mark (0.2 eV and 25%, with differences under 50% off and 85% right in sign). Trends between faces are barely tested. No measured case had a halogen, a precursor or a large ligand, or was on Mo or a compound.", "In all 26 whole reactions that were checked against tabulated enthalpies (of metal halides, carbonyls and RuO₄), all four methods put the way from the gaseous precursor to the film too far uphill, by a mean 1.6 to 1.9 eV a molecule (47% to 57% of the mean size). Their spread doesn't show this error, and how it's shared among the steps is unknown.", "A random 162 steps were searched again on PET-MAD alone, about three times as hard and from another seed. In rev-vdW-DF2 its top was over 0.1 eV lower (about 14% of a typical barrier) in 24, and that much higher in 11. Only 10 of the lower ones were converged saddles that lead to the products, and those were at most 0.5 eV lower.", "As a test of the program alone, VASP made r²SCAN+rVV10 single points on the same structures for 1099 steps of smaller fragments without spin. Its barriers differed from our DFT code's by a mean 0.004 eV (0.6% of their mean size), and by at most 0.03."], "outcome": "Its barrier is unknown, which doesn't show that the step is slow. The search with the potential found no path from these reactants to these products.", "notes": ["Zn(C2H5)2* has no energy, as it relaxed to Zn(C2H5)* + C2H5*.", "Zn(C2H5)2Cl* has no energy, as it relaxed to Zn(C2H5)* + C2H5* + Cl*.", "Whatever has over nine atoms other than H is in a wider cell than the rest. Each energy is taken against its own cell's clean slab."], "run_times": ["a search for a fragment's poses with the learned potential PET-MAD (115 atoms): 2,335 s on 16 vCPUs (AMD EPYC).", "a search for a step's saddles with the learned potential PET-MAD (125 atoms): 3,797 s on 16 vCPUs (Intel Xeon)."]}